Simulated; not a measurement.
{"formula": "CoSc2IO8", "space_group": "Cmmm", "property": "band gap", "method": {"name": "HSE06, without phonons or spin–orbit coupling, but for the values that name the coupling", "program": "dft", "known_error": "In our tests on 44 magnetic insulators of 3d metals, HSE06 missed the measured gap, mostly an edge of absorption, by 0.7 eV on average, and was usually too wide."}, "notes": ["Whether the gap is direct is judged in the zone of the magnetic cell, which is twice as large as the crystal's primitive cell and folds its bands.", "Excitations within a partly filled d shell can absorb light far below this gap.", "That is with the moments along c, and is only an estimate, since a magnet's band edges may be other states in the two methods.", "The remaining notes are on the crystal's structure and ground state.", "r²SCAN can choose the wrong magnetic order, or give one to a crystal that really has none."], "values": {"band_gap_eV": 3.23, "gap_type": "indirect", "least_direct_gap_eV": 3.26, "band_gap_with_spin_orbit_eV": 3.23}, "structure": {"cell": {"a": 6.444, "b": 6.763, "c": 6.284}, "sites": [["Co", "2a", 0, 0, 0], ["Sc", "4l", 0, 0.5, 0.2412], ["I", "2d", 0, 0, 0.5], ["O", "4g", 0.2879, 0, 0], ["O", "4h", 0.2899, 0, 0.5], ["O", "8n", 0, 0.1857, 0.276]], "relaxed_in": "r²SCAN", "starting_structure": "a calculated one from the Alexandria database"}, "ground_state": {"method": "r²SCAN", "program": "dft", "energy_above_hull_meV_per_atom": 24, "band_gap_eV": 1.22, "band_gap_with_spin_orbit_eV": 1.22, "magnetic_order": "antiferromagnetic"}, "notes_on_the_results": {"notes": ["Spin–orbit coupling doesn't change the gap in r²SCAN on this structure, and so is taken not to change HSE06's."]}, "run_times": {"this_property": ["HSE06 single point with band energies (24 atoms, 30 k-points, bands at 7 k-points, spin-polarised): 57 s on 16 vCPUs (AMD EPYC)."]}}